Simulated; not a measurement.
{"formula": "HfTaCo2Ir2Zn2", "space_group": "P-4m2", "property": "orbital make-up of the electronic states", "method": {"name": "r²SCAN, with Löwdin's projections of the states", "program": "our DFT code", "known_error": "In our tests on 61 crystals, our DFT code and VASP agreed within 0.05 eV on a centre and 1 point on a share nine times in ten, but another choice of orbitals often changes a share by 10 to 60% of itself, and typically moves a centre by 0.1 eV, or by 0.3 for an early metal's d and 0.7 for a metal's p."}, "notes": ["Our DFT code projects the states on free atoms' orbitals, made orthogonal by Löwdin's method, and our own script averages over energy, so counts and shares are approximate.", "A shell's centre is the mean energy of the middle 80% of its filled states, over all its element's atoms, and its marks are the means around their 10% and 90% points. Its count includes its share of the bonds, so a formally empty shell has one too.", "In our tests against measurement (in arXiv:1505.05245 and arXiv:2007.11150), r²SCAN put the d states of Zn and Cd 1.6 to 3.2 eV too high.", "Energies are from the Fermi level, and states are counted down to −12 eV, or −17 for Hf 5d, Ta 5d and Zn 3d. A shell may have gaps between its marks, so its centre is a mean and needn't be a level. Weight in a distant band can pull a mark far out, and the centre too.", "Densities of states are of both spins, and are converged to about 5%, except beside narrow peaks and in dips. Those at the Fermi level are averaged over about 0.1 eV, so beside a steep edge they take in its tail.", "The rest of the states lies in shells that aren't named, such as most elements' outer s, or in no orbital, as between the atoms. Most metals' empty p shells aren't projected on, so their neighbours' counts and shares take in part of that weight.", "These states are calculated without spin–orbit coupling, which would split Hf 5d, Ir 5d and Ta 5d.", "The remaining notes are on the crystal's structure and ground state.", "r²SCAN puts the magnetic metals Cr, Fe and Co too low in energy beside many of their compounds, so one that has been made can seem unstable, most of all where that element is among its competing phases.", "r²SCAN can give a metal moments that are too large, or that the real one lacks, and can choose the wrong order."], "values": {"filled_shells": {"Hf 5d": {"electrons_per_atom": 3.3, "centre_eV": -2.93, "lower_mark_eV": -6.0, "upper_mark_eV": -0.7}, "Ta 5d": {"electrons_per_atom": 4.1, "centre_eV": -3.21, "lower_mark_eV": -5.9, "upper_mark_eV": -0.9}, "Co 3d": {"electrons_per_atom": 7.9, "centre_eV": -1.97, "lower_mark_eV": -3.7, "upper_mark_eV": -0.8}, "Ir 5d": {"electrons_per_atom": 8.1, "centre_eV": -3.21, "lower_mark_eV": -5.4, "upper_mark_eV": -1.4}, "Zn 3d": {"electrons_per_atom": 9.9, "centre_eV": -7.11, "lower_mark_eV": -7.3, "upper_mark_eV": -6.3}}, "states_at_the_fermi_level_per_eV_per_atom": 0.27, "mean_states_per_eV_per_atom_in_ranges_from_the_fermi_level": {"−1.5 to 0 eV": 0.92, "−0.3 to 0 eV": 0.35, "0 to 0.3 eV": 0.25, "0 to 1.5 eV": 0.36}, "shares_at_the_fermi_level_percent": {"Co 3d": 23, "Ir 5d": 19, "Ta 5d": 16, "Hf 5d": 16, "Zn 3d": 1, "the rest": 25}, "states_at_the_fermi_level_per_eV_per_atom_of_its_element": {"Hf 5d": 0.33, "Ta 5d": 0.34, "Co 3d": 0.25, "Ir 5d": 0.21, "Zn 3d": 0.009}}, "structure": {"cell": {"a": 4.323, "c": 6.158}, "sites": [["Hf", "1a", 0, 0, 0], ["Ta", "1c", 0.5, 0.5, 0.5], ["Co", "2g", 0, 0.5, 0.2572], ["Ir", "2g", 0, 0.5, 0.7414], ["Zn", "1b", 0.5, 0.5, 0], ["Zn", "1d", 0, 0, 0.5]], "relaxed_in": "r²SCAN", "starting_structure": "a calculated one from the Open Quantum Materials Database"}, "ground_state": {"method": "r²SCAN", "program": "our DFT code", "energy_above_hull_meV_per_atom": 20, "magnetic_order": "antiferromagnetic"}, "notes_on_the_results": {"notes": ["Within 1.5 eV of the Fermi level the density of states, per eV and atom and averaged over about 0.1 eV, is highest (1.57) at −1.25 eV. Within 1.5 eV of the Fermi level it is lowest (0.21) at +1.20 eV."]}, "run_times": {"this_property": ["Our DFT code, r²SCAN single point with density of states (16 atoms, 6×6×6 k-mesh, 11×11×11 k-mesh for the density of states, spin-polarised): 4.8 min on 16 vCPUs (AMD EPYC)."]}}